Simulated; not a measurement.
{"formula": "La3Mg2Ag3In", "space_group": "Amm2", "property": "optical response and colour of a metal", "method": {"name": "r²SCAN", "program": "dft", "known_error": "In our tests on 21 metals, its reflectance near 633 nm missed the measured one by 4 percentage points in the median, but by 19 to 28 in copper, TiN and AuAl₂, and in an earlier test by 38 in VN."}, "notes": ["The spectrum is that of independent particles, without local fields or spin–orbit coupling. The free electrons' damping isn't calculated, but taken as 0.1 eV. The transitions between bands are smeared by 0.1 eV, and their lifetimes, which would smooth peaks and dips, are left out.", "A reflectance is a flat surface's at normal incidence, and the colour is that of its mirror reflection in daylight. They and ε are means over polarisations. The film is free-standing and has that mean ε, and the sunlight is AM1.5G. The sphere is far smaller than the wavelength, and a value for a range is a mean over photon energy.", "r²SCAN puts the filled d bands of Ag too high, so any transitions from them begin too low, in a true metal by some tenths of an eV. r²SCAN misplaces the f levels of La, so the transitions from or to them are unreliable.", "The lowest plasmon is taken as the first energy at which ε₁ rises through zero with an ε₂ under 2, or under 5 if that zero is sharp. The strongest peak of energy loss can lie far higher. Over 8 eV ε₁ often grazes zero, so the plasmon can be many eV wide, and another zero could have counted. Its energy hasn't been tested against measurement."], "structure": {"cell": {"a": 4.492, "b": 13.354, "c": 7.819}, "sites": [["La", "2a", 0, 0, 0], ["La", "4d", 0, 0.2039, 0.3639], ["Mg", "4e", 0.5, 0.1173, 0.6906], ["Ag", "2a", 0, 0, 0.5851], ["Ag", "4e", 0.5, 0.1682, 0.0695], ["In", "2b", 0.5, 0, 0.3374]], "relaxed_in": "r²SCAN", "starting_structure": "a calculated one, made by putting other elements into a structure from the Materials Project or the Crystallography Open Database and relaxing it with the learned potential PET-OMat"}, "values": {"unscreened_plasma_energy_of_free_electrons_eV": 2.94, "least_unscreened_plasma_energy_over_polarisations_eV": 2.33, "polarisation_of_plasmon_and_onset": "along a", "lowest_plasmon_eV": 11.23, "interband_onset_eV": null, "reflectance_percent": {"450 nm": 52, "550 nm": 60, "633 nm": 62, "650 nm": 62}, "permittivity_at_633_nm": {"ε1": -8.6, "ε2": 19}, "interband_ε2": {"0.5 eV": 75, "0.75 eV": 48, "1 eV": 36, "1.25 eV": 27, "1.5 eV": 24, "2 eV": 18, "3 eV": 8.0, "5 eV": 5.1}, "plasmonic_quality_−ε1/ε2_at_633_nm": 0.45, "colour_CIELAB": {"L*": 82, "a*": -1, "b*": 6, "C*": 6}, "sunlight_absorbed_by_an_opaque_piece_percent": 38, "daylight_through_a_10_nm_film_percent": 29, "width_of_hyperbolic_range_eV": 0.0, "absorption_of_a_small_sphere_in_water_um2_per_um3": {"400 to 700 nm": 23, "700 to 1350 nm": 5.6}, "mean_interband_ε2_from_800_to_2500_nm": 38}, "ground_state": {"method": "r²SCAN", "program": "dft", "energy_above_hull_meV_per_atom": 9, "magnetic_order": "none"}, "notes_on_the_results": {"notes": ["The free electrons' plasma energy is 2.94 eV (3.9 along a, 2.3 along b and 2.4 along c). The plasmon is given for light polarised along a, where the crystal conducts best. That polarisation's ε₁ first rises through zero at 3.30 eV, but with an ε₂ of 6.7 that is too damped to count as a plasmon. The lowest zero that is sharp, or has little loss, is the plasmon at 11.23 eV.", "For light polarised along a, the ε₂ of the transitions between bands is already over 1 at 0.3 eV, the lowest energy that is looked at, so no onset is given. A clear window, in which it stays under 1 just above the plasmon, is looked for only where the plasmon lies under 5 eV.", "At 633 nm, by axis, ε is −5.5 + 14i along a, −8.2 + 20i along b and −12 + 24i along c. Depending on the polarisation, it reflects 57% along a, 63% along b and 67% along c, a contrast of 10 points.", "The absorption of a small sphere of it in water has no strong, clear peak between 0.5 and 5 eV, but rises to 83 μm² per μm³ by 5 eV. The sphere's plasmon needs ε₁ near −3.5 and a small ε₂.", "From 3.30 eV to 3.67 eV, ε₁ is negative for one polarisation and positive for another, and that is the widest of several such stretches. But to count as hyperbolic it has to be larger in size than ε₂ in both, and no such range is 0.05 eV wide. Within that stretch it comes nearest at 3.52 eV, where ε is 1.4 + 8.0i along a, −2.3 + 7.4i along b and −3.4 + 6.5i along c."]}, "run_times": {"this_property": ["r²SCAN single point with independent-particle optics (9 atoms, 240 k-points, 60-point k-mesh for the optics, 164 bands, k·p interpolation between the k-points): 2.0 min on 4 vCPUs (AMD EPYC)."]}}